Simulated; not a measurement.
{"formula": "Ba3Pt2Sn4", "space_group": "C2/m", "property": "relaxed structure and formation energy", "method": {"name": "r²SCAN", "program": "our DFT code", "known_error": "On alloys and other crystals with few anions or none in our tests, it missed measured formation enthalpies by 0.05 eV per atom and volumes by 1.5% on average. Its competing phases and elements may have used any of our builds. Put on one zero, their energies agreed within 0.13 meV per atom in nine of ten, but about one magnetic run in fifty ended in another state."}, "notes": ["A learned potential took the relaxation's first steps, and DFT finished it. No distortion of lower symmetry was looked for, except any that an order of spins or orbitals brings, so the crystal may be unstable against one.", "The values with spin–orbit coupling rest on a further run, with no atom moved. All the others leave it out. In our tests on six compounds, our DFT code and VASP differed by 0.01 eV per atom on average in the coupling's effect on the formation energy.", "The hull is built from a list of measured and predicted phases of these elements, in the same method. Most of those were relaxed by a learned potential and then loosely by DFT, which in a few left the potential's cell as it was.", "In our tests the cohesive energies of 22 transition metals missed by 0.4 eV per atom on average, and a compound carries its elements' errors in proportion.", "The states at the Fermi level are averaged over about 0.1 eV.", "A label such as Ba1 counts that element's sites, in the structure's order.", "The formation energy is relative to bcc Ba, fcc Pt and grey Sn.", "r²SCAN puts grey tin, the reference for Sn, about 0.1 eV per atom too far below white tin, the metal (against the real difference in Mehl et al., arXiv:2010.07168). So a metal's formation energy can be about 0.1 eV too high for each Sn atom, as our fit to measured intermetallics also finds, with a wide scatter. That changes its energy above the hull only where elemental Sn is a competing phase."], "values": {"formation_energy_eV_per_atom": -0.821, "energy_above_hull_meV_per_atom": 53, "cohesive_energy_eV_per_atom": 4.21, "band_gap_eV": 0.0, "states_at_fermi_level_per_eV_per_atom": 0.47, "unenhanced_sommerfeld_coefficient_mJ_per_K2_per_mol_of_atoms": 1.1, "density_g_per_cm3": 7.32, "volume_Å3_per_atom": 32.17, "magnetic_order": "none", "formation_energy_with_spin_orbit_eV_per_atom": -0.805, "band_gap_with_spin_orbit_eV": 0.0, "states_at_fermi_level_with_spin_orbit_per_eV_per_atom": 0.48, "dimensions_of_bonding": 3, "is_polar": false, "nearest_neighbours_Å": {"Pt–Sn": 2.63, "Ba–Sn": 3.6}, "neighbours": {"Ba1": "8 Sn (2 at 3.60, 4 at 3.74 and 2 at 3.79 Å) and 4 Pt at 3.68 Å", "Ba2": "8 Sn at 3.60 to 4.07 Å and 4 Pt (1 at 3.62, 2 at 3.70 and 1 at 3.81 Å)", "Pt": "3 Sn at 2.63 Å and 6 Ba at 3.62 to 3.81 Å", "Sn1": "2 Pt at 2.63 Å (122° apart), 1 Sn at 2.91 Å and 6 Ba at 3.60 to 3.73 Å", "Sn2": "1 Pt at 2.63 Å, 2 Sn at 2.87 Å and 6 Ba at 3.60 to 4.07 Å"}, "lowest_mixture_of_other_formulas": [{"formula": "BaPtSn", "space_group": "P2_13", "share_of_atoms": 0.667, "formation_energy_eV_per_atom": -0.963, "structure_is_by_analogy": true}, {"formula": "BaSn2", "space_group": "P-3m1", "share_of_atoms": 0.333, "formation_energy_eV_per_atom": -0.696, "structure_is_from": "the Materials Project"}], "energy_above_that_mixture_meV_per_atom": 53}, "structure": {"cell": {"a": 13.153, "b": 4.589, "c": 9.677, "beta": 97.51}, "sites": [["Ba", "2a", 0, 0, 0], ["Ba", "4i", 0.3292, 0, 0.3466], ["Pt", "4i", 0.392, 0, 0.7216], ["Sn", "4i", 0.0502, 0, 0.3748], ["Sn", "4i", 0.275, 0, 0.9224]], "relaxed_in": "r²SCAN", "before_relaxation": {"source": "a calculated one from the Alexandria database", "space_group": "C2/m", "cell": {"a": 13.145, "b": 4.621, "c": 9.745, "beta": 98.42}, "sites": [["Ba", "2a", 0, 0, 0], ["Ba", "4i", 0.328, 0, 0.3486], ["Pt", "4i", 0.3918, 0, 0.7227], ["Sn", "4i", 0.0468, 0, 0.3722], ["Sn", "4i", 0.2701, 0, 0.9185]]}}, "notes_on_the_results": {"notes": ["Another structure of this formula, one from Alexandria in space group C2/m too but with its atoms arranged differently, lies 7 meV per atom below the crystal. That structure has a formation energy of −0.828 eV per atom and 30.9 Å³ per atom, and is listed with 9 atoms in its primitive cell. On its own mesh of k-points, that structure's gap is zero in r²SCAN.", "No moments survive from a start with parallel spins."]}, "run_times": {"relaxation_and_ground_state": ["The learned potential PET-MAD, first guess at the structure, which DFT may not use (9 atoms): 10 s on 4 vCPUs (AMD EPYC).", "Our DFT code, r²SCAN single point, 2 runs (9 atoms): 22 s (30 k-points, spin-polarised) and 23 s (120 k-points, light settings) on 4 vCPUs (Intel Xeon).", "Our DFT code, r²SCAN single point, 2 runs (9 atoms): 5 s (120 k-points, spin-polarised, light settings) and 22 s (384 k-points) on 16 vCPUs.", "Our DFT code, r²SCAN relaxation (9 atoms, 162 k-points, 6 steps): 26 s on 16 vCPUs (Intel Xeon).", "Our DFT code, r²SCAN single point with band energies (9 atoms, 162 k-points, bands at 236 k-points): 21 s on 16 vCPUs (Intel Xeon).", "Our DFT code, r²SCAN single point with density of states (9 atoms, 81 k-points, 648-point k-mesh for the density of states): 16 s on 16 vCPUs (Intel Xeon).", "Our DFT code, r²SCAN+SOC single point with density of states (9 atoms, 81 k-points, 648-point k-mesh for the density of states): 46 s on 16 vCPUs (Intel Xeon).", "Together these used 40 vCPU-minutes."]}}